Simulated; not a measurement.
{"formula": "CuH8C10O4F6", "space_group": "P-1", "property": "electric field gradients and quadrupole couplings", "method": {"name": "r²SCAN+rVV10", "program": "dft", "known_error": "In our tests on 74 crystals, none a known magnet or with a U, 83 quadrupole couplings lay typically 10% from the measured ones, but small ones can be far off, and in four salts with nearly degenerate d orbitals Fe's Mössbauer splittings were mostly 1.6 to 3 times too large."}, "notes": ["The gradients are for atoms at rest. Vzz is the tensor's principal value of largest size. A coupling is the size of eQVzz/h, for the isotope's tabulated quadrupole moment Q (Stone, IAEA, INDC(NDS)-0833, 2021). A site's number counts its element's sites in the structure's order.", "The gradients are those of the magnetic state, whose order, uneven filling of the orbitals or slight distortion can give a site a gradient or an asymmetry that the structure's symmetry forbids. Where it makes a site's atoms differ, the largest is given. An NQR line leaves out the hyperfine field of that order, which would split it.", "Our tests had no ²H. Where water or a CH₃, NH₃ or NH₄ group turns, a measured coupling is an average, and can be far smaller.", "The remaining notes are on the crystal's structure and ground state.", "r²SCAN binds monovalent Cu in oxides too weakly against divalent Cu and the metal, by about 0.1 eV for each Cu atom in our test against measurement. So it makes Cu₂O unstable against CuO and Cu, though the real one is stable.", "Without a U, the gap in r²SCAN+rVV10 of a compound with moments on an open d shell can be several times too narrow.", "r²SCAN+rVV10 can choose the wrong magnetic order, or give one to a crystal that really has none."], "caution": "Some of these results are doubtful; see the notes after them.", "values": {"sites": {"Cu": {"Vzz_1e21_V_per_m2": -4.41, "asymmetry": 0.95, "Vzz_axis": "at 88° to its shortest bond (to O)", "isotope": "63Cu", "quadrupole_coupling_size_MHz": 23.5, "highest_NQR_line_MHz": 13.4}, "H1": {"Vzz_1e21_V_per_m2": 2.94, "asymmetry": 0.12, "isotope": "2H", "quadrupole_coupling_size_MHz": 0.203, "highest_NQR_line_MHz": 0.158}, "H2": {"Vzz_1e21_V_per_m2": 2.79, "asymmetry": 0.03, "isotope": "2H", "quadrupole_coupling_size_MHz": 0.193, "highest_NQR_line_MHz": 0.146}, "H3": {"Vzz_1e21_V_per_m2": 2.72, "asymmetry": 0.03, "isotope": "2H", "quadrupole_coupling_size_MHz": 0.188, "highest_NQR_line_MHz": 0.143}, "H4": {"Vzz_1e21_V_per_m2": 2.82, "asymmetry": 0.04, "isotope": "2H", "quadrupole_coupling_size_MHz": 0.195, "highest_NQR_line_MHz": 0.148}, "C1": {"Vzz_1e21_V_per_m2": -4.08, "asymmetry": 0.06}, "C2": {"Vzz_1e21_V_per_m2": 4.85, "asymmetry": 0.6}, "C3": {"Vzz_1e21_V_per_m2": -0.57, "asymmetry": 0.6}, "C4": {"Vzz_1e21_V_per_m2": 1.04, "asymmetry": 0.51}, "C5": {"Vzz_1e21_V_per_m2": 3.03, "asymmetry": 0.85}, "O1": {"Vzz_1e21_V_per_m2": -11.5, "asymmetry": 0.65, "isotope": "17O", "quadrupole_coupling_size_MHz": 7.12, "highest_NQR_line_MHz": 2.0}, "O2": {"Vzz_1e21_V_per_m2": -10.4, "asymmetry": 0.99, "isotope": "17O", "quadrupole_coupling_size_MHz": 6.47, "highest_NQR_line_MHz": 1.71}, "F1": {"Vzz_1e21_V_per_m2": 27.2, "asymmetry": 0.02}, "F2": {"Vzz_1e21_V_per_m2": 27.5, "asymmetry": 0.02}, "F3": {"Vzz_1e21_V_per_m2": 27.4, "asymmetry": 0.04}}}, "structure": {"cell": {"a": 4.582, "b": 7.909, "c": 8.485, "alpha": 92.3, "beta": 100.39, "gamma": 106.97}, "sites": [["Cu", "1a", 0, 0, 0], ["H", "2i", 0.2339, 0.067, 0.6567], ["H", "2i", 0.2518, 0.5161, 0.1056], ["H", "2i", 0.3552, 0.3651, 0.8969], ["H", "2i", 0.5272, 0.6057, 0.2886], ["C", "2i", 0.2555, 0.7323, 0.6265], ["C", "2i", 0.3774, 0.7982, 0.1536], ["C", "2i", 0.4238, 0.0507, 0.7441], ["C", "2i", 0.4508, 0.627, 0.164], ["C", "2i", 0.473, 0.8866, 0.747], ["O", "2i", 0.1411, 0.7998, 0.0505], ["O", "2i", 0.3191, 0.1597, 0.161], ["F", "2i", 0.0578, 0.783, 0.5151], ["F", "2i", 0.0854, 0.6062, 0.702], ["F", "2i", 0.4225, 0.6571, 0.5479]], "relaxed_in": "r²SCAN+rVV10", "starting_structure": "a measured one from the Crystallography Open Database"}, "ground_state": {"method": "r²SCAN+rVV10", "program": "dft", "energy_above_hull_meV_per_atom": 260, "magnetic_order": "ferromagnetic", "kind_of_order_is_decided_in_this_method": false}, "notes_on_the_results": {"notes": ["By Löwdin's projections, Cu's d orbitals hold 9.30 electrons, and dxy + dx²−y² − (dxz + dyz)/2 − dz² is −0.54, with z along the axis of Vzz. These counts move charge from anions to cations, so they compare only between sites with like neighbours, and to about 0.03 electron. A positive imbalance makes Vzz more positive, but uneven p orbitals, which aren't counted, often outweigh it.", "Where the asymmetry is near 1, Vzz's sign and axis say little.", "The remaining notes are on the crystal's structure and ground state.", "Its volume ends 8% smaller than in the measured structure from which it began. The calculation leaves out thermal and zero-point expansion.", "The magnetic order is undecided, since the lowest states are too close to rank with confidence."]}, "run_times": {"this_property": ["r²SCAN+rVV10 single point with electric field gradients (29 atoms, 160 k-points, spin-polarised): 76 s on 16 vCPUs (Intel Xeon).", "r²SCAN+rVV10 single point (29 atoms, 160 k-points, spin-polarised): 2.2 min on 16 vCPUs (Intel Xeon).", "Together these used 55 vCPU-minutes."]}}